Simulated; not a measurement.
{"formula": "CaEuAsCl", "space_group": "R3m", "property": "magnetic ordering temperature, exchange couplings and magnons", "method": {"name": "r²SCAN+U (U = 5.4 eV on Eu) linear response, with a classical Monte Carlo", "program": "The DFT code and UppASD 6.0.2"}, "notes": ["These values belong to the calculated collinear order, which may well not be the real one, and another order would have others.", "The spins are turned slightly, with all the electrons free to relax, and the energy is mapped on E = −Σ J e·e over pairs of unit vectors, so a positive J favours parallel spins.", "The Curie–Weiss temperature is much rougher than an ordering temperature, and can have the wrong sign where couplings compete.", "A coupling's neighbours are the number of such pairs that an atom of its first site has, on average.", "The remaining notes are on the crystal's structure and ground state.", "r²SCAN can make the volume of a compound of divalent Eu 5% too small."], "caution": "The crystal's structure or ground state is in some doubt; see the notes after the results.", "values": {"curie_temperature_K": 2.8, "mean_field_temperature_K": 5.3, "curie_weiss_temperature_K": 5.3, "model_keeps_the_order": true, "magnon_bandwidth_meV": 0.6, "spin_wave_stiffness_meV_Å2": 0.63, "exchange_stiffness_pJ_per_m": 0.02, "mean_spins_with_what_they_induce_μB": {"Eu": 7.0}, "chief_couplings": [{"pair": "Eu–Eu", "distance_Å": 4.3, "neighbours": 6, "J_meV": 0.26}, {"pair": "Eu–Eu", "distance_Å": 8.59, "neighbours": 6, "J_meV": -0.04}]}, "structure": {"cell": {"a": 4.297, "c": 20.296}, "sites": [["Ca", "3a", 0, 0, 0], ["Eu", "3a", 0, 0, 0.4852], ["As", "3a", 0, 0, 0.7392], ["Cl", "3a", 0, 0, 0.2438]], "relaxed_in": "r²SCAN+rVV10", "starting_structure": "a calculated one from the Open Quantum Materials Database"}, "ground_state": {"method": "r²SCAN+rVV10", "program": "dft", "energy_above_hull_meV_per_atom": 30, "magnetic_order": "ferromagnetic", "kind_of_order_is_decided_in_this_method": false}, "notes_on_the_results": {"notes": ["Europium's couplings are weak, so they can be sensitive to the PAW data, to the U, and to the orbitals on which that acts, which here are orthogonalised pseudo-atomic ones.", "In this calculation it is an insulator.", "All of one atom's couplings add up to: Eu +1.37 meV. The model fades them out between 7 and 14 Å, and each sum is of the faded ones, though the chief couplings are given whole.", "In the model this order is stable against every small turn, so no spiral, canting or other order lies lower.", "The magnons are from linear spin-wave theory without anisotropy. Their stiffness is the geometric mean of three principal values that run from 0.40 to 0.79 meV Å².", "The response is on a k-mesh of 196 points, with a smearing of 0.05 eV.", "The remaining notes are on the crystal's structure and ground state.", "The magnetic order is undecided, since the lowest states are too close to rank with confidence.", "r²SCAN puts europium's filled 4f states too high, which often closes a gap, and then makes its magnetic order unreliable. In that functional the crystal's electrons nearly fill whole bands, so the real one may well be a semiconductor.", "r²SCAN+rVV10 can choose the wrong magnetic order in a metal."]}, "run_times": {"this_property": ["r²SCAN+U single point (4 atoms, 196 k-points, spin-polarised, light settings): 6 s on 4 vCPUs (AMD EPYC).", "r²SCAN+U single point with exchange couplings (4 atoms, 196 k-points, spin-polarised): 7.5 min on 4 vCPUs (Intel Xeon).", "UppASD, classical Heisenberg Monte Carlo temperature scan with the model's ground state and spin waves (1 spin and 48 couplings per cell, supercells of some thousands of spins): 1.9 min on 2 vCPUs (AMD EPYC).", "Together these used 34 vCPU-minutes."]}}